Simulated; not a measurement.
{"formula": "Cs4Pb3PuBr12", "space_group": "C2/m", "property": "magnetic ground state among collinear orders", "method": {"name": "r²SCAN+U (U = 1 eV on Pu)", "program": "dft", "known_error": "Our tests don't give its error for the magnetic order of a compound of Np or Pu, and it can choose the wrong order, or give one to a crystal that really has none."}, "notes": ["The moments are spins alone, and a site's is that within a sphere whose radius is about 0.4 of its atom's shortest bond.", "The values with spin–orbit coupling rest on a further run, with no atom moved and the spins started along c. All the others leave it out. A small change in an actinide's spin doesn't show that the coupling matters little.", "The polarisation is averaged over about 0.1 eV.", "The moments on plutonium are the spins alone, without the orbital moment, which opposes the spin and is usually as large or larger. The real moments on plutonium, and their order, may be quite different, and in many such metals they vanish. With five 5f electrons plutonium's real moment is about 1 μB at most, and with six it is zero, so a larger spin here doesn't mean a larger real moment."], "caution": "Some of these results are doubtful; see the notes after them.", "structure": {"cell": {"a": 11.728, "b": 16.762, "c": 10.214, "beta": 124.84}, "sites": [["Cs", "2a", 0, 0, 0], ["Cs", "2b", 0, 0.5, 0], ["Cs", "4f", 0.25, 0.25, 0.5], ["Pb", "2c", 0, 0, 0.5], ["Pb", "4e", 0.25, 0.25, 0], ["Pu", "2d", 0, 0.5, 0.5], ["Br", "4g", 0, 0.2144, 0], ["Br", "4i", 0.2151, 0, 0.4275], ["Br", "8j", 0.0806, 0.3737, 0.7447], ["Br", "8j", 0.1656, 0.1261, 0.7475]], "relaxed_in": "r²SCAN+U (U = 1 eV on Pu)", "starting_structure": "a calculated one from the Alexandria database"}, "values": {"magnetic_order": "ferromagnetic", "kind_of_order_is_decided_in_this_method": false, "net_moment_μB_per_formula_unit": 5.99, "magnetisation_T": 0.085, "site_moments_μB": {"Pu": 5.51}, "with_spin_orbit": {"sizes_of_spin_moments_μB": {"Pu": 5.1}, "net_spin_moment_μB_per_formula_unit": 5.4}, "without_it_on_the_same_k_points": {"sizes_of_spin_moments_μB": {"Pu": 5.51}, "net_spin_moment_μB_per_formula_unit": 6.0}, "list_of_orders": [{"order": "parallel spins", "energy_meV_per_magnetic_atom": 0}, {"order": "spins opposed in all of the Pu–Pu pairs at 10.21 Å and all at 10.23 Å", "energy_meV_per_magnetic_atom": 0.3}, {"order": "spins opposed in none of the Pu–Pu pairs at 10.21 Å and half at 10.23 Å", "energy_meV_per_magnetic_atom": 1.9}, {"order": "spins opposed in all of the Pu–Pu pairs at 10.21 Å and half at 10.23 Å", "energy_meV_per_magnetic_atom": 2.0}]}, "ground_state": {"method": "r²SCAN+U", "program": "dft", "energy_above_hull_meV_per_atom": 53}, "notes_on_the_results": {"notes": ["By their coarse meshes of k-points, the list's energies can be several meV off.", "The crystal's relaxation moved far from the starting structure.", "The crystal's relaxation began in space group Im-3m with 20 atoms in the primitive cell, and didn't keep that symmetry.", "The magnetic order is undecided, since the lowest states are too close to rank with confidence. One of them has opposed spins and no net moment, and the values are for another.", "This is the lowest state found from six collinear starts. The list's distances and energies, per Pu, are from rougher runs with fewer k-points, on the structure relaxed from parallel spins. With the full k-points, and relaxed only where that promised a gain, the best other state lies 0.2 meV per Pu higher. The list leaves out further states, from +2.6 up.", "The electrons with a U may settle in several states, and this is the lowest that a search found in this cell. The orbitals with a U have less symmetry than the starting structure, and the atoms were free to follow. An order of f orbitals can distort a crystal far more here than it really does.", "The ground state's Fermi level lies about 0.3 eV above a gap of about 0.4 eV, with 3 electrons between them for every 20 atoms. The minority spin has a gap of 3.07 eV, with the Fermi level within 0.05 eV of its upper edge.", "The crystal comes out as a metal with its U, which suits insulators: a U favours moments, and an order of charges or orbitals that would open a gap can be missed.", "Spin–orbit coupling takes the ground state's density of states at the Fermi level from 0.21 to 0.39 per eV per atom."]}}